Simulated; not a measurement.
{"formula": "KEuGeS4", "space_group": "P2_1", "property": "the optical frequencies, with the atoms that move in each", "method": {"name": "lattice dynamics at Γ, starting from the crystal as relaxed in r²SCAN", "program": "our DFT code", "run_in": "r²SCAN", "as_run": ["Our DFT code calculated the vibrations at Γ from displacements in r²SCAN, for the relaxed crystal, in its magnetic order."], "in_general": "The harmonic frequencies at the zone centre of the primitive cell are calculated in the ground state's own method and magnetic order, for a metal or an insulator. They leave out the longitudinal shift, anharmonicity and the rest of the zone, so they can't show that a crystal is stable. Against 15 or more crystals' measurements, r²SCAN's and HSE06's highest frequency was typically 2 or 3% off, more if soft. Our DFT code gives the force constants, or VASP the forces on displaced atoms, from which our own scripts take them. The scripts impose the crystal's symmetry and the acoustic sum rule, and find the modes.", "caveats": ["The ground state's runs didn't search the filling of the open d or f shell, so a state of lower energy, perhaps with a gap, may have been missed."]}, "notes": ["Our DFT code calculated the vibrations at Γ from displacements in r²SCAN, for the relaxed crystal, in its magnetic order."], "values": {"lowest_optical_vibration_at_Γ_in_cm⁻¹": 63, "highest_vibration_at_Γ_without_the_longitudinal_shift_in_cm⁻¹": 405}, "structure": {"cell": {"a": 6.669, "b": 6.751, "c": 8.628, "beta": 107.3}, "sites": [["K", "2a", 0.2354, 0, 0.4356], ["Eu", "2a", 0.2666, 0.9707, 0.9433], ["Ge", "2a", 0.2782, 0.5174, 0.1801], ["S", "2a", 0.0725, 0.5753, 0.9306], ["S", "2a", 0.0807, 0.523, 0.3421], ["S", "2a", 0.4784, 0.2517, 0.7735], ["S", "2a", 0.4722, 0.2464, 0.2065]], "relaxed_in": "r²SCAN", "starting_structure": "a measured one from the Crystallography Open Database"}, "notes_on_the_results": {"notes": ["Optical vibrations at Γ in cm⁻¹, each with the element that has the largest share of its kinetic energy: 63 (83% K), 67 (86% K), 67 (42% Eu), 73 (35% S), 73 (61% Eu), 77 (49% Eu), 78 (41% K), 91 (52% S), 97 (33% S), 99 (40% K), 112 (41% S), 113 (36% S), 115 (49% K), 117 (59% S), 122 (56% K), 126 (44% S), 133 (42% Eu), 136 (95% S), 142 (58% S), 159 (86% S), 167 (95% S), 177 (84% S), 187 (90% S), 190 (91% S), 197 (88% S), 218 (92% S), 220 (84% S), 224 (87% S), 226 (82% S), 232 (90% S), 240 (93% S), 368 (91% S), 370 (81% S), 375 (87% S), 375 (77% S), 387 (69% S), 388 (68% S), 403 (68% S), 405 (67% S).", "Each element's frequency in cm⁻¹, if one of its atoms moved in every primitive cell, all in step, with the other atoms held, as a root mean square over sites and directions: K 91, Eu 104, Ge 243 and S 243. The root mean square of all the frequencies at Γ, with the three acoustic ones as zero, is 212 cm⁻¹."]}, "run_times": {"this_calculation": ["Our DFT code, r²SCAN finite-difference Γ-point phonons with their ground state (14 atoms, 252 k-points, spin-polarised): 71 min on 16 vCPUs (AMD EPYC)."]}}